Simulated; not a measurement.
{"material": "amorphous B₀.₉P₀.₁O₁.₆ on 4H-SiC", "family": "amorphous insulators on GaN and silicon carbide", "design": {"channel": "4H-SiC", "host": "B", "guest": "P", "share": 0.1, "nitrogen": 0}, "what": "band alignment of amorphous B₀.₉P₀.₁O₁.₆ on 4H-SiC(0001)", "method": "The line-up is the mean of 10 stacks in r²SCAN, and the insulator's edges are the median of 5 vibrating cells in dielectric-dependent PBE0. All were quenched with the learned potential PET-MAD. The channel's edges are HSE06's, with spin–orbit coupling. The code is our DFT code, but for the channel's lattice and spin–orbit shift and the permittivity, which are VASP's. The interfaces are abrupt, with no interlayer. A stack has a gap if r²SCAN gives it over 0.3 eV at its one k-point. The others are averaged in, and the barriers are unsound if they are the majority. The optical permittivity is from r²SCAN in VASP.", "check_against_measurements": {"summary": "Barriers for holes were compared with 18 photoemission values from three groups, mostly of simple oxides on GaN. A change of insulator within one group's values was 0.63 eV off, against 1.03 eV for predicting no change, but among the metal oxides alone it was hardly better than predicting no change. Barriers for electrons failed the same check (1.6 eV off, no better than no change), and oxynitrides, the interface's own dipole and the other properties are unchecked.", "properties": {"barrier for holes": {"bar": "missed, with an error in a change of 0.63 eV, where 0.5 was allowed and predicting no change gives 1.03", "least_change_taken_as_resolved": "0.65 eV"}}, "failed": {"barrier for electrons": "an error in a change of 1.63 eV, against a bar of 0.50 and 1.60 for predicting no change"}}, "known_limit": "Against 12 measured cases on GaN and SiC, ten of this method's conduction edges were within about 0.8 eV, as often high as low. MgO's was about 3 eV too low, and that of an oxide of Al and Ti 1.5 eV too high. So a change in the barrier for electrons between insulators was no better than predicting none.", "caveats": ["By our own rule, a cell is partly crystallised if its cations' strongest Bragg peak is over half a perfect crystal's. Glassy ones have 0.15 to 0.4 of it, and some lie between.", "The hybrid's gaps of these glasses can miss those of real films by about 2 eV either way. Silica's is 9.9 eV against a measured 8.9 (Afanas'ev and Stesmans, 2000), and MgO's barriers on GaN are 2.3 eV for holes and 0.1 for electrons, against a measured 1.2 and 2.8 (Supardan and colleagues, 2019)."], "percent_of_stacks_with_a_gap": 90.0, "channel_gap_ev": 3.137, "values": {"electron_barrier_ev": 3.537, "hole_barrier_ev": 3.838, "insulator_gap_ev": 10.513, "density_g_cm3": 1.589, "optical_permittivity": 1.922}, "standard_errors_of_sampling": {"electron_barrier_ev": 0.278, "hole_barrier_ev": 0.289, "insulator_gap_ev": 0.124, "density_g_cm3": 0.036, "optical_permittivity": 0.037}, "partly_crystallised_but_counted_with_the_rest": {"stacks": "0 of 10", "cells_of_the_glass": "0 of 5"}, "definitions": "The barrier for holes is the channel's valence edge less the insulator's, and that for electrons is the insulator's conduction edge less the channel's. By our own rule, the glass's valence edge passes over one filled level for every 20 anions, which in oxides usually puts it 0.2 to 0.7 eV under the highest, and with nitrogen can put it further. Its conduction edge passes over up to as many empty levels that are spread over fewer than ten atoms.", "run_times": ["r²SCAN and HSE06 on the channel's crystal in our DFT code (8 atoms): 8 s on 16 vCPUs (Intel Xeon).", "melt, quench and vibrations of the glass with PET-MAD, 6 runs (130 atoms): 2,866 to 3,003 s each on 4 vCPUs (AMD EPYC).", "r²SCAN relaxation of the glass in our DFT code, with no result: 2,467 s on 16 vCPUs (Intel Xeon).", "r²SCAN relaxation of the glass in our DFT code, 5 runs (130 atoms): 525 to 730 s each on 16 vCPUs (AMD EPYC, Intel Xeon).", "levels of the glass in our DFT code, once with HSE06 and twice with dielectric-dependent PBE0, 5 runs (130 atoms): 299 to 601 s each on 16 vCPUs (AMD EPYC, Intel Xeon).", "melt and quench of the insulator on the channel with PET-MAD, 10 runs (300 atoms): 768 to 2,213 s each on 16 vCPUs (AMD EPYC, Intel Xeon).", "r²SCAN relaxation of the stack in our DFT code, 10 runs (396 atoms): 282 to 508 s each on 16 vCPUs (AMD EPYC, Intel Xeon)."]}